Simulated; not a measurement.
{"material": "amorphous B₁O₀.₉₁N₀.₃₉ on GaN", "family": "amorphous insulators on GaN and silicon carbide", "design": {"channel": "GaN", "host": "B", "guest": null, "share": 0.5, "nitrogen": 0.3}, "what": "one periodic stack of amorphous B₁O₀.₉₁N₀.₃₉ and GaN(0001), with two interfaces", "formula": "Ga120B63H18N147O63", "method": "Quenched from the melt with the learned potential PET-MAD, and partly relaxed in r²SCAN with the channel's inner planes held. The barriers use this stack's line-up, HSE06 edges for the channel, and dielectric-dependent PBE0 edges for the vibrating glass. The channel is two mirrored halves, whose backs are capped with hydrogen and face each other across a gap.", "check_against_measurements": {"summary": "Barriers for holes were compared with 18 photoemission values from three groups, mostly of simple oxides on GaN. A change of insulator within one group's values was 0.63 eV off, against 1.03 eV for predicting no change, but among the metal oxides alone it was hardly better than predicting no change. Barriers for electrons failed the same check (1.6 eV off, no better than no change), and oxynitrides, the interface's own dipole and the other properties are unchecked.", "properties": {"barrier for holes": {"bar": "missed, with an error in a change of 0.63 eV, where 0.5 was allowed and predicting no change gives 1.03", "least_change_taken_as_resolved": "0.65 eV"}}, "failed": {"barrier for electrons": "an error in a change of 1.63 eV, against a bar of 0.50 and 1.60 for predicting no change"}}, "known_limit": "Against 12 measured cases on GaN and SiC, ten of this method's conduction edges were within about 0.8 eV, as often high as low. MgO's was about 3 eV too low, and that of an oxide of Al and Ti 1.5 eV too high. So a change in the barrier for electrons between insulators was no better than predicting none.", "caveats": ["By our own rule, a cell is partly crystallised if its cations' strongest Bragg peak is over half a perfect crystal's. Glassy ones have 0.15 to 0.4 of it, and some lie between.", "The hybrid's gaps of these glasses can miss those of real films by about 2 eV either way. Silica's is 9.9 eV against a measured 8.9 (Afanas'ev and Stesmans, 2000), and MgO's barriers on GaN are 2.3 eV for holes and 0.1 for electrons, against a measured 1.2 and 2.8 (Supardan and colleagues, 2019)."], "quench_ps": 13.8, "partly_crystallised": false, "strongest_bragg_peak_of_the_cations": 0.179, "barriers_ev": {"electrons": 4.067, "holes": 0.886}, "r2scan_gap_at_one_k_point_ev": 0.575, "largest_force_left_ev_angstrom": 0.052, "structure_from_learned_potential": {"lattice_angstrom": [[9.567, 5.524, 0.0], [-9.567, 5.524, 0.0], [0.0, 0.0, 48.707]], "sites_fractional": [["Ga", 0.0037, 0.4959, 0.5702], ["Ga", 0.1662, 0.8331, 0.5721], ["Ga", 0.9974, 0.0057, 0.5769], ["Ga", 0.1708, 0.3323, 0.575], ["Ga", 0.3362, 0.6638, 0.5741], ["Ga", 0.334, 0.1681, 0.5744], ["Ga", 0.4941, 0.4878, 0.5753], ["Ga", 0.6542, 0.8117, 0.5816], ["Ga", 0.4929, 0.9975, 0.5757], ["Ga", 0.6639, 0.3292, 0.5741], ["Ga", 0.8353, 0.6582, 0.5785], ["Ga", 0.8183, 0.1501, 0.5741], ["N", 0.1687, 0.666, 0.5603], ["N", 0.3291, 0.9996, 0.5613], ["N", 0.1633, 0.1638, 0.5621], ["N", 0.3325, 0.4978, 0.5619], ["N", 0.5022, 0.8326, 0.5643], ["N", 0.5002, 0.3288, 0.5605], ["N", 0.668, 0.6577, 0.5642], ["N", 0.8228, 0.9835, 0.5638], ["N", 0.6598, 0.1602, 0.562], ["N", 0.8348, 0.4954, 0.5621], ["N", 0.9968, 0.834, 0.5651], ["N", 0.9945, 0.3219, 0.5636], ["Ga", 0.168, 0.6674, 0.5209], ["Ga", 0.3337, 0.001, 0.5218], ["Ga", 0.1662, 0.1658, 0.5224], ["Ga", 0.3338, 0.4997, 0.5221], ["Ga", 0.5022, 0.834, 0.5235], ["Ga", 0.5, 0.3332, 0.5217], ["Ga", 0.6672, 0.6663, 0.524], ["Ga", 0.8312, 0.9958, 0.5234], ["Ga", 0.6654, 0.1659, 0.5222], ["Ga", 0.8322, 0.5, 0.5221], ["Ga", 0.9983, 0.8335, 0.5233], ["Ga", 0.9993, 0.3306, 0.5223], ["N", 0.0, 0.5, 0.5096], ["N", 0.1667, 0.8333, 0.5096], ["N", 0.0, 0.0, 0.5096], ["N", 0.1667, 0.3333, 0.5096], ["N", 0.3333, 0.6667, 0.5096], ["N", 0.3333, 0.1667, 0.5096], ["N", 0.5, 0.5, 0.5096], ["N", 0.6667, 0.8333, 0.5096], ["N", 0.5, 0.0, 0.5096], ["N", 0.6667, 0.3333, 0.5096], ["N", 0.8333, 0.6667, 0.5096], ["N", 0.8333, 0.1667, 0.5096], ["Ga", 0.0, 0.5, 0.4694], ["Ga", 0.1667, 0.8333, 0.4694], ["Ga", 0.0, 0.0, 0.4694], ["Ga", 0.1667, 0.3333, 0.4694], ["Ga", 0.3333, 0.6667, 0.4694], ["Ga", 0.3333, 0.1667, 0.4694], ["Ga", 0.5, 0.5, 0.4694], ["Ga", 0.6667, 0.8333, 0.4694], ["Ga", 0.5, 0.0, 0.4694], ["Ga", 0.6667, 0.3333, 0.4694], ["Ga", 0.8333, 0.6667, 0.4694], ["Ga", 0.8333, 0.1667, 0.4694], ["N", 0.1667, 0.6667, 0.4563], ["N", 0.3333, 1.0, 0.4563], ["N", 0.1667, 0.1667, 0.4563], ["N", 0.3333, 0.5, 0.4563], ["N", 0.5, 0.8333, 0.4563], ["N", 0.5, 0.3333, 0.4563], ["N", 0.6667, 0.6667, 0.4563], ["N", 0.8333, 1.0, 0.4563], ["N", 0.6667, 0.1667, 0.4563], ["N", 0.8333, 0.5, 0.4563], ["N", 0.0, 0.8333, 0.4563], ["N", 1.0, 0.3333, 0.4563], ["Ga", 0.1667, 0.6667, 0.4161], ["Ga", 0.3333, 1.0, 0.4161], ["Ga", 0.1667, 0.1667, 0.4161], ["Ga", 0.3333, 0.5, 0.4161], ["Ga", 0.5, 0.8333, 0.4161], ["Ga", 0.5, 0.3333, 0.4161], ["Ga", 0.6667, 0.6667, 0.4161], ["Ga", 0.8333, 1.0, 0.4161], ["Ga", 0.6667, 0.1667, 0.4161], ["Ga", 0.8333, 0.5, 0.4161], ["Ga", 0.0, 0.8333, 0.4161], ["Ga", 1.0, 0.3333, 0.4161], ["N", 0.0, 0.5, 0.4029], ["N", 0.1667, 0.8333, 0.4029], ["N", 0.0, 0.0, 0.4029], ["N", 0.1667, 0.3333, 0.4029], ["N", 0.3333, 0.6667, 0.4029], ["N", 0.3333, 0.1667, 0.4029], ["N", 0.5, 0.5, 0.4029], ["N", 0.6667, 0.8333, 0.4029], ["N", 0.5, 0.0, 0.4029], ["N", 0.6667, 0.3333, 0.4029], ["N", 0.8333, 0.6667, 0.4029], ["N", 0.8333, 0.1667, 0.4029], ["Ga", 0.0, 0.5, 0.3628], ["Ga", 0.1667, 0.8333, 0.3628], ["Ga", 0.0, 0.0, 0.3628], ["Ga", 0.1667, 0.3333, 0.3628], ["Ga", 0.3333, 0.6667, 0.3628], ["Ga", 0.3333, 0.1667, 0.3628], ["Ga", 0.5, 0.5, 0.3628], ["Ga", 0.6667, 0.8333, 0.3628], ["Ga", 0.5, 0.0, 0.3628], ["Ga", 0.6667, 0.3333, 0.3628], ["Ga", 0.8333, 0.6667, 0.3628], ["Ga", 0.8333, 0.1667, 0.3628], ["N", 0.1667, 0.6667, 0.3496], ["N", 0.3333, 1.0, 0.3496], ["N", 0.1667, 0.1667, 0.3496], ["N", 0.3333, 0.5, 0.3496], ["N", 0.5, 0.8333, 0.3496], ["N", 0.5, 0.3333, 0.3496], ["N", 0.6667, 0.6667, 0.3496], ["N", 0.8333, 1.0, 0.3496], ["N", 0.6667, 0.1667, 0.3496], ["N", 0.8333, 0.5, 0.3496], ["N", 0.0, 0.8333, 0.3496], ["N", 1.0, 0.3333, 0.3496], ["H", 0.3333, 1.0, 0.3287], ["H", 0.1667, 0.1667, 0.3287], ["H", 0.3333, 0.5, 0.3287], ["H", 0.5, 0.8333, 0.3287], ["H", 0.6667, 0.6667, 0.3287], ["H", 0.6667, 0.1667, 0.3287], ["H", 0.8333, 0.5, 0.3287], ["H", 0.0, 0.8333, 0.3287], ["H", 1.0, 0.3333, 0.3287], ["Ga", 0.0062, 0.5076, 0.0024], ["Ga", 0.1682, 0.8337, 0.0033], ["Ga", 0.0201, 0.0068, 0.998], ["Ga", 0.1688, 0.3389, 0.0026], ["Ga", 0.3326, 0.6721, 0.0031], ["Ga", 0.3136, 0.1456, 0.9965], ["Ga", 0.4882, 0.4882, 0.9984], ["Ga", 0.6674, 0.8336, 0.999], ["Ga", 0.4999, 0.0061, 0.001], ["Ga", 0.6678, 0.331, 0.9974], ["Ga", 0.8297, 0.6635, 0.0076], ["Ga", 0.845, 0.1692, 0.9979], ["N", 0.1664, 0.6691, 0.0163], ["N", 0.3315, 0.9982, 0.0152], ["N", 0.1696, 0.1761, 0.0147], ["N", 0.3352, 0.5057, 0.0141], ["N", 0.5032, 0.8391, 0.0131], ["N", 0.4944, 0.3216, 0.0097], ["N", 0.6589, 0.6593, 0.0118], ["N", 0.8418, 0.9977, 0.0107], ["N", 0.6763, 0.1702, 0.0118], ["N", 0.8304, 0.4966, 0.0141], ["N", 0.9967, 0.8305, 0.0138], ["N", 0.0018, 0.3387, 0.0137], ["Ga", 0.1666, 0.6669, 0.0551], ["Ga", 0.3338, 0.0011, 0.0542], ["Ga", 0.1678, 0.1676, 0.0537], ["Ga", 0.3336, 0.5003, 0.0539], ["Ga", 0.5007, 0.835, 0.0534], ["Ga", 0.4988, 0.3303, 0.0515], ["Ga", 0.6632, 0.6655, 0.0536], ["Ga", 0.8353, 0.0002, 0.052], ["Ga", 0.6688, 0.1678, 0.0524], ["Ga", 0.8325, 0.4974, 0.0543], ["Ga", 0.0011, 0.8351, 0.0543], ["Ga", 0.9998, 0.3332, 0.0536], ["N", 0.0, 0.5, 0.0665], ["N", 0.1667, 0.8333, 0.0665], ["N", 0.0, 0.0, 0.0665], ["N", 0.1667, 0.3333, 0.0665], ["N", 0.3333, 0.6667, 0.0665], ["N", 0.3333, 0.1667, 0.0665], ["N", 0.5, 0.5, 0.0665], ["N", 0.6667, 0.8333, 0.0665], ["N", 0.5, 0.0, 0.0665], ["N", 0.6667, 0.3333, 0.0665], ["N", 0.8333, 0.6667, 0.0665], ["N", 0.8333, 0.1667, 0.0665], ["Ga", 0.0, 0.5, 0.1066], ["Ga", 0.1667, 0.8333, 0.1066], ["Ga", 0.0, 0.0, 0.1066], ["Ga", 0.1667, 0.3333, 0.1066], ["Ga", 0.3333, 0.6667, 0.1066], ["Ga", 0.3333, 0.1667, 0.1066], ["Ga", 0.5, 0.5, 0.1066], ["Ga", 0.6667, 0.8333, 0.1066], ["Ga", 0.5, 0.0, 0.1066], ["Ga", 0.6667, 0.3333, 0.1066], ["Ga", 0.8333, 0.6667, 0.1066], ["Ga", 0.8333, 0.1667, 0.1066], ["N", 0.1667, 0.6667, 0.1198], ["N", 0.3333, 1.0, 0.1198], ["N", 0.1667, 0.1667, 0.1198], ["N", 0.3333, 0.5, 0.1198], ["N", 0.5, 0.8333, 0.1198], ["N", 0.5, 0.3333, 0.1198], ["N", 0.6667, 0.6667, 0.1198], ["N", 0.8333, 1.0, 0.1198], ["N", 0.6667, 0.1667, 0.1198], ["N", 0.8333, 0.5, 0.1198], ["N", 0.0, 0.8333, 0.1198], ["N", 1.0, 0.3333, 0.1198], ["Ga", 0.1667, 0.6667, 0.16], ["Ga", 0.3333, 1.0, 0.16], ["Ga", 0.1667, 0.1667, 0.16], ["Ga", 0.3333, 0.5, 0.16], ["Ga", 0.5, 0.8333, 0.16], ["Ga", 0.5, 0.3333, 0.16], ["Ga", 0.6667, 0.6667, 0.16], ["Ga", 0.8333, 1.0, 0.16], ["Ga", 0.6667, 0.1667, 0.16], ["Ga", 0.8333, 0.5, 0.16], ["Ga", 0.0, 0.8333, 0.16], ["Ga", 1.0, 0.3333, 0.16], ["N", 0.0, 0.5, 0.1731], ["N", 0.1667, 0.8333, 0.1731], ["N", 0.0, 0.0, 0.1731], ["N", 0.1667, 0.3333, 0.1731], ["N", 0.3333, 0.6667, 0.1731], ["N", 0.3333, 0.1667, 0.1731], ["N", 0.5, 0.5, 0.1731], ["N", 0.6667, 0.8333, 0.1731], ["N", 0.5, 0.0, 0.1731], ["N", 0.6667, 0.3333, 0.1731], ["N", 0.8333, 0.6667, 0.1731], ["N", 0.8333, 0.1667, 0.1731], ["Ga", 0.0, 0.5, 0.2133], ["Ga", 0.1667, 0.8333, 0.2133], ["Ga", 0.0, 0.0, 0.2133], ["Ga", 0.1667, 0.3333, 0.2133], ["Ga", 0.3333, 0.6667, 0.2133], ["Ga", 0.3333, 0.1667, 0.2133], ["Ga", 0.5, 0.5, 0.2133], ["Ga", 0.6667, 0.8333, 0.2133], ["Ga", 0.5, 0.0, 0.2133], ["Ga", 0.6667, 0.3333, 0.2133], ["Ga", 0.8333, 0.6667, 0.2133], ["Ga", 0.8333, 0.1667, 0.2133], ["N", 0.1667, 0.6667, 0.2264], ["N", 0.3333, 1.0, 0.2264], ["N", 0.1667, 0.1667, 0.2264], ["N", 0.3333, 0.5, 0.2264], ["N", 0.5, 0.8333, 0.2264], ["N", 0.5, 0.3333, 0.2264], ["N", 0.6667, 0.6667, 0.2264], ["N", 0.8333, 1.0, 0.2264], ["N", 0.6667, 0.1667, 0.2264], ["N", 0.8333, 0.5, 0.2264], ["N", 0.0, 0.8333, 0.2264], ["N", 1.0, 0.3333, 0.2264], ["H", 0.3333, 1.0, 0.2474], ["H", 0.1667, 0.1667, 0.2474], ["H", 0.3333, 0.5, 0.2474], ["H", 0.5, 0.8333, 0.2474], ["H", 0.6667, 0.6667, 0.2474], ["H", 0.6667, 0.1667, 0.2474], ["H", 0.8333, 0.5, 0.2474], ["H", 0.0, 0.8333, 0.2474], ["H", 1.0, 0.3333, 0.2474], ["O", 0.5341, 0.6711, 0.6664], ["O", 0.981, 0.6208, 0.8398], ["B", 0.3406, 0.0352, 0.8216], ["N", 0.6035, 0.7234, 0.6181], ["B", 0.3313, 0.9068, 0.6251], ["B", 0.3277, 0.6738, 0.937], ["B", 0.3936, 0.8111, 0.6599], ["B", 0.6444, 0.7227, 0.749], ["O", 0.4049, 0.0633, 0.7681], ["O", 0.0083, 0.9892, 0.8897], ["O", 0.4028, 0.5475, 0.7054], ["B", 0.5074, 0.1433, 0.9021], ["O", 0.1897, 0.411, 0.8117], ["N", 0.5885, 0.1945, 0.9265], ["O", 0.4466, 0.1261, 0.6827], ["B", 0.8688, 0.2835, 0.7215], ["O", 0.4423, 0.997, 0.6117], ["B", 0.5035, 0.9307, 0.8826], ["O", 0.4477, 0.2318, 0.7242], ["B", 0.0358, 0.6121, 0.8652], ["O", 0.8567, 0.4152, 0.6359], ["B", 0.8597, 0.9543, 0.7507], ["O", 0.3718, 0.3846, 0.7393], ["O", 0.8841, 0.8711, 0.6457], ["B", 0.9471, 0.2012, 0.9037], ["O", 0.0519, 0.553, 0.6102], ["O", 0.333, 0.5472, 0.9323], ["N", 0.5459, 0.5719, 0.8459], ["B", 0.5726, 0.8642, 0.949], ["N", 0.9027, 0.1895, 0.8752], ["O", 0.5901, 0.5984, 0.7362], ["O", 0.0085, 0.0248, 0.7487], ["O", 0.4807, 0.2268, 0.8854], ["O", 0.6265, 0.7941, 0.9626], ["B", 0.9392, 0.2467, 0.6711], ["O", 0.4642, 0.0679, 0.9675], ["B", 0.0551, 0.9482, 0.9079], ["B", 0.1841, 0.6725, 0.6126], ["B", 0.0583, 0.5201, 0.7335], ["O", 0.163, 0.0643, 0.7077], ["N", 0.6891, 0.1074, 0.8126], ["O", 0.297, 0.6606, 0.6117], ["N", 0.957, 0.2144, 0.8236], ["B", 0.0612, 0.7467, 0.7345], ["B", 0.6831, 0.3402, 0.9311], ["B", 0.314, 0.4525, 0.9512], ["B", 0.0706, 0.0096, 0.6869], ["N", 0.2401, 0.0412, 0.8026], ["O", 0.1015, 0.8955, 0.9262], ["B", 0.811, 0.626, 0.6412], ["N", 0.7405, 0.3891, 0.9589], ["B", 0.4647, 0.1857, 0.8584], ["B", 0.6682, 0.5691, 0.845], ["B", 0.8054, 0.5027, 0.8875], ["O", 0.5191, 0.8552, 0.6468], ["B", 0.896, 0.8086, 0.67], ["N", 0.7537, 0.538, 0.8639], ["B", 0.1108, 0.1414, 0.7645], ["N", 0.0974, 0.6564, 0.7504], ["N", 0.8779, 0.6298, 0.6156], ["O", 0.1027, 0.0596, 0.6603], ["B", 0.7132, 0.0756, 0.7474], ["B", 0.7115, 0.3302, 0.6345], ["B", 0.5105, 0.2327, 0.6639], ["O", 0.1699, 0.2029, 0.8273], ["B", 0.1922, 0.6283, 0.6897], ["O", 0.097, 0.3929, 0.8567], ["N", 0.6434, 0.02, 0.9526], ["O", 0.7719, 0.0967, 0.6113], ["O", 0.1733, 0.3421, 0.6132], ["N", 0.3337, 0.6927, 0.6786], ["B", 0.1452, 0.9206, 0.9536], ["O", 0.1644, 0.5593, 0.7136], ["B", 0.5574, 0.7556, 0.6429], ["B", 0.1962, 0.4624, 0.837], ["B", 0.5732, 0.0992, 0.8256], ["O", 0.9481, 0.5443, 0.8868], ["O", 0.4103, 0.432, 0.9637], ["O", 0.5752, 0.9852, 0.7564], ["O", 0.1962, 0.8075, 0.6115], ["O", 0.3339, 0.1958, 0.6109], ["N", 0.1581, 0.0327, 0.9699], ["B", 0.135, 0.0108, 0.7345], ["B", 0.8207, 0.1582, 0.8167], ["O", 0.0596, 0.2852, 0.9194], ["O", 0.6427, 0.3085, 0.611], ["O", 0.4488, 0.0038, 0.8945], ["N", 0.9054, 0.2553, 0.6953], ["B", 0.9858, 0.6616, 0.6848], ["O", 0.733, 0.1771, 0.7311], ["B", 0.5846, 0.5816, 0.6247], ["B", 0.2945, 0.0757, 0.7759], ["B", 0.1584, 0.6751, 0.9533], ["O", 0.0871, 0.6363, 0.6749], ["B", 0.101, 0.2605, 0.81], ["O", 0.6746, 0.577, 0.6439], ["O", 0.4253, 0.8005, 0.8725], ["O", 0.278, 0.6697, 0.9674], ["B", 0.4279, 0.9805, 0.7504], ["O", 0.1199, 0.8832, 0.7422], ["O", 0.2058, 0.6775, 0.9268], ["B", 0.4263, 0.6376, 0.6839], ["O", 0.1768, 0.6831, 0.8674], ["O", 0.6439, 0.9953, 0.8753], ["B", 0.2297, 0.7279, 0.7583], ["N", 0.8899, 0.6791, 0.6673], ["O", 0.4369, 0.9957, 0.818], ["O", 0.6466, 0.2711, 0.6585], ["N", 0.906, 0.1893, 0.9602], ["N", 0.9972, 0.077, 0.6161], ["B", 0.0789, 0.2325, 0.626], ["O", 0.7864, 0.8141, 0.7477], ["O", 0.3187, 0.8742, 0.6525], ["O", 0.9824, 0.6925, 0.712], ["N", 0.0142, 0.556, 0.9631], ["O", 0.7311, 0.4357, 0.9103], ["O", 0.9429, 0.895, 0.6926], ["B", 0.4406, 0.5886, 0.8463], ["B", 0.9822, 0.2629, 0.852], ["B", 0.7688, 0.0793, 0.8865], ["N", 0.9439, 0.3975, 0.7381], ["O", 0.4581, 0.8019, 0.9328], ["N", 0.481, 0.4549, 0.6131], ["O", 0.1669, 0.3559, 0.9623], ["B", 0.8811, 0.1133, 0.625], ["O", 0.7631, 0.6104, 0.8219], ["B", 0.3025, 0.6938, 0.8632], ["O", 0.4447, 0.2945, 0.6522], ["N", 0.8163, 0.0938, 0.9147], ["B", 0.4373, 0.1172, 0.7099], ["B", 0.5019, 0.8404, 0.7618], ["B", 0.925, 0.5346, 0.6212], ["N", 0.3638, 0.8184, 0.7609], ["O", 0.5808, 0.1915, 0.846], ["O", 0.4161, 0.9966, 0.7224], ["B", 0.236, 0.133, 0.8255], ["N", 0.2391, 0.1381, 0.7546], ["N", 0.3364, 0.1213, 0.8433], ["B", 0.5628, 0.0909, 0.9487], ["B", 0.3594, 0.2573, 0.7384], ["B", 0.4559, 0.5106, 0.7263], ["O", 0.1652, 0.8138, 0.9642], ["B", 0.7889, 0.098, 0.9428], ["B", 0.9972, 0.999, 0.641], ["N", 0.3182, 0.5931, 0.8463], ["O", 0.5532, 0.7543, 0.7626], ["B", 0.0407, 0.2756, 0.9476], ["N", 0.9694, 0.2164, 0.6455], ["B", 0.8801, 0.4793, 0.9583], ["B", 0.4243, 0.3147, 0.6246], ["O", 0.8094, 0.0395, 0.7554], ["O", 0.0829, 0.2111, 0.7818], ["B", 0.8465, 0.5914, 0.8405]]}, "structure_after_r2scan": {"lattice_angstrom": [[9.567, 5.524, 0.0], [-9.567, 5.524, 0.0], [0.0, 0.0, 48.707]], "sites_fractional": [["Ga", 0.0047, 0.4983, 0.5709], ["Ga", 0.1672, 0.8361, 0.5725], ["Ga", 0.9981, 0.0086, 0.5772], ["Ga", 0.1713, 0.3346, 0.5755], ["Ga", 0.3369, 0.6659, 0.5746], ["Ga", 0.335, 0.1713, 0.5749], ["Ga", 0.4959, 0.4917, 0.5754], ["Ga", 0.6554, 0.8158, 0.5815], ["Ga", 0.4937, 0.0001, 0.576], ["Ga", 0.6644, 0.3314, 0.5745], ["Ga", 0.8368, 0.6617, 0.5789], ["Ga", 0.8191, 0.153, 0.5745], ["N", 0.1692, 0.6686, 0.5605], ["N", 0.3299, 0.0025, 0.5614], ["N", 0.1643, 0.1666, 0.5621], ["N", 0.3326, 0.5001, 0.5618], ["N", 0.5022, 0.835, 0.5641], ["N", 0.5012, 0.3317, 0.5606], ["N", 0.6696, 0.6611, 0.5642], ["N", 0.8236, 0.9868, 0.5637], ["N", 0.6605, 0.1625, 0.5621], ["N", 0.8361, 0.4981, 0.5624], ["N", 0.9981, 0.837, 0.5649], ["N", 0.9952, 0.3246, 0.5636], ["Ga", 0.1682, 0.6676, 0.5212], ["Ga", 0.3338, 0.0014, 0.522], ["Ga", 0.1663, 0.1662, 0.5226], ["Ga", 0.3336, 0.5, 0.5223], ["Ga", 0.502, 0.8344, 0.5236], ["Ga", 0.5, 0.3334, 0.5219], ["Ga", 0.6676, 0.6668, 0.524], ["Ga", 0.8312, 0.9962, 0.5235], ["Ga", 0.6654, 0.1661, 0.5224], ["Ga", 0.8324, 0.5002, 0.5224], ["Ga", 0.9984, 0.834, 0.5235], ["Ga", 0.9994, 0.3309, 0.5226], ["N", 0.0, 0.5, 0.5096], ["N", 0.1667, 0.8333, 0.5096], ["N", 0.0, 0.0, 0.5096], ["N", 0.1667, 0.3333, 0.5096], ["N", 0.3333, 0.6667, 0.5096], ["N", 0.3333, 0.1667, 0.5096], ["N", 0.5, 0.5, 0.5096], ["N", 0.6667, 0.8333, 0.5096], ["N", 0.5, 0.0, 0.5096], ["N", 0.6667, 0.3333, 0.5096], ["N", 0.8333, 0.6667, 0.5096], ["N", 0.8333, 0.1667, 0.5096], ["Ga", 0.0, 0.5, 0.4694], ["Ga", 0.1667, 0.8333, 0.4694], ["Ga", 0.0, 0.0, 0.4694], ["Ga", 0.1667, 0.3333, 0.4694], ["Ga", 0.3333, 0.6667, 0.4694], ["Ga", 0.3333, 0.1667, 0.4694], ["Ga", 0.5, 0.5, 0.4694], ["Ga", 0.6667, 0.8333, 0.4694], ["Ga", 0.5, 0.0, 0.4694], ["Ga", 0.6667, 0.3333, 0.4694], ["Ga", 0.8333, 0.6667, 0.4694], ["Ga", 0.8333, 0.1667, 0.4694], ["N", 0.1667, 0.6667, 0.4563], ["N", 0.3333, 1.0, 0.4563], ["N", 0.1667, 0.1667, 0.4563], ["N", 0.3333, 0.5, 0.4563], ["N", 0.5, 0.8333, 0.4563], ["N", 0.5, 0.3333, 0.4563], ["N", 0.6667, 0.6667, 0.4563], ["N", 0.8333, 1.0, 0.4563], ["N", 0.6667, 0.1667, 0.4563], ["N", 0.8333, 0.5, 0.4563], ["N", 0.0, 0.8333, 0.4563], ["N", 1.0, 0.3333, 0.4563], ["Ga", 0.1667, 0.6667, 0.4161], ["Ga", 0.3333, 1.0, 0.4161], ["Ga", 0.1667, 0.1667, 0.4161], ["Ga", 0.3333, 0.5, 0.4161], ["Ga", 0.5, 0.8333, 0.4161], ["Ga", 0.5, 0.3333, 0.4161], ["Ga", 0.6667, 0.6667, 0.4161], ["Ga", 0.8333, 1.0, 0.4161], ["Ga", 0.6667, 0.1667, 0.4161], ["Ga", 0.8333, 0.5, 0.4161], ["Ga", 0.0, 0.8333, 0.4161], ["Ga", 1.0, 0.3333, 0.4161], ["N", 0.0, 0.5, 0.4029], ["N", 0.1667, 0.8333, 0.4029], ["N", 0.0, 0.0, 0.4029], ["N", 0.1667, 0.3333, 0.4029], ["N", 0.3333, 0.6667, 0.4029], ["N", 0.3333, 0.1667, 0.4029], ["N", 0.5, 0.5, 0.4029], ["N", 0.6667, 0.8333, 0.4029], ["N", 0.5, 0.0, 0.4029], ["N", 0.6667, 0.3333, 0.4029], ["N", 0.8333, 0.6667, 0.4029], ["N", 0.8333, 0.1667, 0.4029], ["Ga", 0.0, 0.5, 0.3628], ["Ga", 0.1667, 0.8333, 0.3628], ["Ga", 0.0, 0.0, 0.3628], ["Ga", 0.1667, 0.3333, 0.3628], ["Ga", 0.3333, 0.6667, 0.3628], ["Ga", 0.3333, 0.1667, 0.3628], ["Ga", 0.5, 0.5, 0.3628], ["Ga", 0.6667, 0.8333, 0.3628], ["Ga", 0.5, 0.0, 0.3628], ["Ga", 0.6667, 0.3333, 0.3628], ["Ga", 0.8333, 0.6667, 0.3628], ["Ga", 0.8333, 0.1667, 0.3628], ["N", 0.1667, 0.6667, 0.3496], ["N", 0.3333, 1.0, 0.3496], ["N", 0.1667, 0.1667, 0.3496], ["N", 0.3333, 0.5, 0.3496], ["N", 0.5, 0.8333, 0.3496], ["N", 0.5, 0.3333, 0.3496], ["N", 0.6667, 0.6667, 0.3496], ["N", 0.8333, 1.0, 0.3496], ["N", 0.6667, 0.1667, 0.3496], ["N", 0.8333, 0.5, 0.3496], ["N", 0.0, 0.8333, 0.3496], ["N", 1.0, 0.3333, 0.3496], ["H", 0.3333, 1.0, 0.3287], ["H", 0.1667, 0.1667, 0.3287], ["H", 0.3333, 0.5, 0.3287], ["H", 0.5, 0.8333, 0.3287], ["H", 0.6667, 0.6667, 0.3287], ["H", 0.6667, 0.1667, 0.3287], ["H", 0.8333, 0.5, 0.3287], ["H", 0.0, 0.8333, 0.3287], ["H", 1.0, 0.3333, 0.3287], ["Ga", 0.0076, 0.5091, 0.0021], ["Ga", 0.1692, 0.8366, 0.0025], ["Ga", 0.0229, 0.0089, 0.9978], ["Ga", 0.1703, 0.3407, 0.0027], ["Ga", 0.334, 0.6739, 0.0032], ["Ga", 0.317, 0.1504, 0.9966], ["Ga", 0.4904, 0.49, 0.9985], ["Ga", 0.6689, 0.8344, 0.999], ["Ga", 0.5023, 0.0075, 0.0006], ["Ga", 0.6703, 0.3329, 0.9973], ["Ga", 0.8314, 0.6647, 0.0073], ["Ga", 0.8464, 0.171, 0.9979], ["N", 0.1672, 0.6718, 0.0161], ["N", 0.334, 0.0002, 0.0149], ["N", 0.1712, 0.1781, 0.0149], ["N", 0.337, 0.5075, 0.0142], ["N", 0.5051, 0.8407, 0.0132], ["N", 0.4974, 0.324, 0.0101], ["N", 0.6606, 0.6603, 0.0121], ["N", 0.8432, 0.999, 0.0109], ["N", 0.6778, 0.1715, 0.012], ["N", 0.8326, 0.4983, 0.0142], ["N", 0.9981, 0.8319, 0.0138], ["N", 0.0037, 0.3408, 0.0139], ["Ga", 0.1665, 0.6673, 0.0548], ["Ga", 0.334, 0.001, 0.0538], ["Ga", 0.1678, 0.1679, 0.0537], ["Ga", 0.3337, 0.5006, 0.0538], ["Ga", 0.5009, 0.8355, 0.0532], ["Ga", 0.4989, 0.3303, 0.0514], ["Ga", 0.6633, 0.6656, 0.0534], ["Ga", 0.8357, 0.0004, 0.0517], ["Ga", 0.6689, 0.1679, 0.0523], ["Ga", 0.8326, 0.4975, 0.0542], ["Ga", 0.0013, 0.8352, 0.0541], ["Ga", 0.0, 0.3335, 0.0535], ["N", 0.0, 0.5, 0.0665], ["N", 0.1667, 0.8333, 0.0665], ["N", 0.0, 0.0, 0.0665], ["N", 0.1667, 0.3333, 0.0665], ["N", 0.3333, 0.6667, 0.0665], ["N", 0.3333, 0.1667, 0.0665], ["N", 0.5, 0.5, 0.0665], ["N", 0.6667, 0.8333, 0.0665], ["N", 0.5, 0.0, 0.0665], ["N", 0.6667, 0.3333, 0.0665], ["N", 0.8333, 0.6667, 0.0665], ["N", 0.8333, 0.1667, 0.0665], ["Ga", 0.0, 0.5, 0.1066], ["Ga", 0.1667, 0.8333, 0.1066], ["Ga", 0.0, 0.0, 0.1066], ["Ga", 0.1667, 0.3333, 0.1066], ["Ga", 0.3333, 0.6667, 0.1066], ["Ga", 0.3333, 0.1667, 0.1066], ["Ga", 0.5, 0.5, 0.1066], ["Ga", 0.6667, 0.8333, 0.1066], ["Ga", 0.5, 0.0, 0.1066], ["Ga", 0.6667, 0.3333, 0.1066], ["Ga", 0.8333, 0.6667, 0.1066], ["Ga", 0.8333, 0.1667, 0.1066], ["N", 0.1667, 0.6667, 0.1198], ["N", 0.3333, 1.0, 0.1198], ["N", 0.1667, 0.1667, 0.1198], ["N", 0.3333, 0.5, 0.1198], ["N", 0.5, 0.8333, 0.1198], ["N", 0.5, 0.3333, 0.1198], ["N", 0.6667, 0.6667, 0.1198], ["N", 0.8333, 1.0, 0.1198], ["N", 0.6667, 0.1667, 0.1198], ["N", 0.8333, 0.5, 0.1198], ["N", 0.0, 0.8333, 0.1198], ["N", 1.0, 0.3333, 0.1198], ["Ga", 0.1667, 0.6667, 0.16], ["Ga", 0.3333, 1.0, 0.16], ["Ga", 0.1667, 0.1667, 0.16], ["Ga", 0.3333, 0.5, 0.16], ["Ga", 0.5, 0.8333, 0.16], ["Ga", 0.5, 0.3333, 0.16], ["Ga", 0.6667, 0.6667, 0.16], ["Ga", 0.8333, 1.0, 0.16], ["Ga", 0.6667, 0.1667, 0.16], ["Ga", 0.8333, 0.5, 0.16], ["Ga", 0.0, 0.8333, 0.16], ["Ga", 1.0, 0.3333, 0.16], ["N", 0.0, 0.5, 0.1731], ["N", 0.1667, 0.8333, 0.1731], ["N", 0.0, 0.0, 0.1731], ["N", 0.1667, 0.3333, 0.1731], ["N", 0.3333, 0.6667, 0.1731], ["N", 0.3333, 0.1667, 0.1731], ["N", 0.5, 0.5, 0.1731], ["N", 0.6667, 0.8333, 0.1731], ["N", 0.5, 0.0, 0.1731], ["N", 0.6667, 0.3333, 0.1731], ["N", 0.8333, 0.6667, 0.1731], ["N", 0.8333, 0.1667, 0.1731], ["Ga", 0.0, 0.5, 0.2133], ["Ga", 0.1667, 0.8333, 0.2133], ["Ga", 0.0, 0.0, 0.2133], ["Ga", 0.1667, 0.3333, 0.2133], ["Ga", 0.3333, 0.6667, 0.2133], ["Ga", 0.3333, 0.1667, 0.2133], ["Ga", 0.5, 0.5, 0.2133], ["Ga", 0.6667, 0.8333, 0.2133], ["Ga", 0.5, 0.0, 0.2133], ["Ga", 0.6667, 0.3333, 0.2133], ["Ga", 0.8333, 0.6667, 0.2133], ["Ga", 0.8333, 0.1667, 0.2133], ["N", 0.1667, 0.6667, 0.2264], ["N", 0.3333, 1.0, 0.2264], ["N", 0.1667, 0.1667, 0.2264], ["N", 0.3333, 0.5, 0.2264], ["N", 0.5, 0.8333, 0.2264], ["N", 0.5, 0.3333, 0.2264], ["N", 0.6667, 0.6667, 0.2264], ["N", 0.8333, 1.0, 0.2264], ["N", 0.6667, 0.1667, 0.2264], ["N", 0.8333, 0.5, 0.2264], ["N", 0.0, 0.8333, 0.2264], ["N", 1.0, 0.3333, 0.2264], ["H", 0.3333, 1.0, 0.2474], ["H", 0.1667, 0.1667, 0.2474], ["H", 0.3333, 0.5, 0.2474], ["H", 0.5, 0.8333, 0.2474], ["H", 0.6667, 0.6667, 0.2474], ["H", 0.6667, 0.1667, 0.2474], ["H", 0.8333, 0.5, 0.2474], ["H", 0.0, 0.8333, 0.2474], ["H", 1.0, 0.3333, 0.2474], ["O", 0.5321, 0.6762, 0.6656], ["O", 0.9998, 0.638, 0.8417], ["B", 0.3567, 0.0366, 0.8183], ["N", 0.605, 0.7321, 0.6178], ["B", 0.3333, 0.9146, 0.6254], ["B", 0.331, 0.6749, 0.9373], ["B", 0.3943, 0.8183, 0.66], ["B", 0.651, 0.7443, 0.7486], ["O", 0.4239, 0.0897, 0.7655], ["O", 0.1192, 0.1001, 0.8951], ["O", 0.4058, 0.5568, 0.7052], ["B", 0.5248, 0.1405, 0.9011], ["O", 0.1972, 0.4029, 0.8137], ["N", 0.6013, 0.1945, 0.9261], ["O", 0.4417, 0.1331, 0.6805], ["B", 0.8652, 0.3154, 0.7185], ["O", 0.4442, 0.0038, 0.6117], ["B", 0.5171, 0.9231, 0.8837], ["O", 0.4467, 0.2441, 0.7213], ["B", 0.0493, 0.6167, 0.8665], ["O", 0.8566, 0.4208, 0.6352], ["B", 0.8676, 0.9767, 0.7468], ["O", 0.3851, 0.4016, 0.7401], ["O", 0.8755, 0.8788, 0.6469], ["B", 0.9599, 0.1985, 0.9049], ["O", 0.0535, 0.5598, 0.6103], ["O", 0.3397, 0.5499, 0.9333], ["N", 0.5581, 0.575, 0.8469], ["B", 0.5775, 0.8631, 0.949], ["N", 0.909, 0.1855, 0.877], ["O", 0.5966, 0.6202, 0.7357], ["O", 0.0169, 0.0419, 0.7471], ["O", 0.5002, 0.2215, 0.8834], ["O", 0.6272, 0.7897, 0.963], ["B", 0.9396, 0.2692, 0.6691], ["O", 0.4734, 0.0675, 0.9667], ["B", 0.1442, 0.0253, 0.9095], ["B", 0.1858, 0.6789, 0.613], ["B", 0.0581, 0.5353, 0.7328], ["O", 0.1681, 0.0702, 0.7068], ["N", 0.6956, 0.0708, 0.8133], ["O", 0.2982, 0.6665, 0.6118], ["N", 0.9643, 0.2051, 0.826], ["B", 0.0701, 0.7633, 0.7348], ["B", 0.6896, 0.3405, 0.931], ["B", 0.3172, 0.4528, 0.9517], ["B", 0.0731, 0.0142, 0.6866], ["N", 0.2557, 0.0485, 0.8005], ["O", 0.1654, 0.9385, 0.9243], ["B", 0.8145, 0.6377, 0.6417], ["N", 0.7407, 0.3907, 0.9594], ["B", 0.4797, 0.1714, 0.857], ["B", 0.6836, 0.578, 0.8457], ["B", 0.8171, 0.5052, 0.8878], ["O", 0.5203, 0.8634, 0.6468], ["B", 0.8909, 0.8179, 0.6713], ["N", 0.7671, 0.5432, 0.8645], ["B", 0.1182, 0.1515, 0.7644], ["N", 0.1062, 0.6724, 0.7501], ["N", 0.8824, 0.6397, 0.6162], ["O", 0.1043, 0.0551, 0.6595], ["B", 0.7175, 0.097, 0.7411], ["B", 0.7107, 0.3394, 0.6347], ["B", 0.5076, 0.2455, 0.6635], ["O", 0.1781, 0.194, 0.8286], ["B", 0.1924, 0.6368, 0.6895], ["O", 0.1007, 0.3902, 0.8582], ["N", 0.653, 0.0183, 0.9521], ["O", 0.7728, 0.1, 0.6114], ["O", 0.1707, 0.3443, 0.6133], ["N", 0.3339, 0.6997, 0.6783], ["B", 0.1667, 0.9334, 0.9528], ["O", 0.1645, 0.5675, 0.7133], ["B", 0.5572, 0.7635, 0.6427], ["B", 0.2029, 0.4566, 0.8388], ["B", 0.5811, 0.0747, 0.8242], ["O", 0.9586, 0.5443, 0.8876], ["O", 0.4112, 0.428, 0.9643], ["O", 0.5851, 0.0046, 0.7523], ["O", 0.1986, 0.8141, 0.6116], ["O", 0.3354, 0.2041, 0.6111], ["N", 0.1646, 0.034, 0.9708], ["B", 0.1412, 0.0239, 0.7342], ["B", 0.8282, 0.1347, 0.8183], ["O", 0.0628, 0.2995, 0.9205], ["O", 0.6407, 0.3121, 0.611], ["O", 0.4648, 0.9998, 0.8951], ["N", 0.9074, 0.2973, 0.6919], ["B", 0.99, 0.6765, 0.6852], ["O", 0.7286, 0.2012, 0.7265], ["B", 0.5863, 0.5909, 0.6248], ["B", 0.3085, 0.0919, 0.7742], ["B", 0.1602, 0.6745, 0.953], ["O", 0.0888, 0.6483, 0.6749], ["B", 0.1077, 0.253, 0.8123], ["O", 0.6776, 0.5878, 0.6436], ["O", 0.4371, 0.7936, 0.8735], ["O", 0.2796, 0.6718, 0.9677], ["B", 0.4358, 0.9988, 0.7481], ["O", 0.1274, 0.8986, 0.7431], ["O", 0.2086, 0.6764, 0.9269], ["B", 0.4258, 0.6439, 0.6837], ["O", 0.1893, 0.6809, 0.8695], ["O", 0.6573, 0.9809, 0.8785], ["B", 0.2394, 0.7469, 0.7577], ["N", 0.8902, 0.6908, 0.6681], ["O", 0.4457, 0.9885, 0.8137], ["O", 0.6463, 0.2905, 0.659], ["N", 0.9111, 0.1929, 0.961], ["N", 0.9968, 0.0777, 0.616], ["B", 0.0771, 0.2336, 0.6262], ["O", 0.7927, 0.8361, 0.7473], ["O", 0.32, 0.8823, 0.6526], ["O", 0.9921, 0.7146, 0.7119], ["N", 0.0154, 0.5561, 0.9629], ["O", 0.7437, 0.4395, 0.9111], ["O", 0.9409, 0.908, 0.6933], ["B", 0.4505, 0.588, 0.8466], ["B", 0.9874, 0.2593, 0.8538], ["B", 0.7837, 0.0673, 0.8885], ["N", 0.9336, 0.4215, 0.7372], ["O", 0.4608, 0.8027, 0.9334], ["N", 0.4819, 0.4643, 0.613], ["O", 0.171, 0.3608, 0.9632], ["B", 0.8812, 0.1149, 0.6253], ["O", 0.7833, 0.6303, 0.8235], ["B", 0.3125, 0.6887, 0.8644], ["O", 0.442, 0.309, 0.6523], ["N", 0.8382, 0.077, 0.9163], ["B", 0.4332, 0.1269, 0.7078], ["B", 0.5116, 0.8626, 0.7605], ["B", 0.9269, 0.5421, 0.6214], ["N", 0.3735, 0.8401, 0.76], ["O", 0.5906, 0.1631, 0.8456], ["O", 0.412, 0.0067, 0.7203], ["B", 0.2498, 0.1306, 0.825], ["N", 0.2471, 0.153, 0.7538], ["N", 0.3538, 0.1164, 0.8414], ["B", 0.5732, 0.0903, 0.948], ["B", 0.3652, 0.2718, 0.7374], ["B", 0.464, 0.5267, 0.7265], ["O", 0.1632, 0.8136, 0.9636], ["B", 0.8005, 0.0928, 0.943], ["B", 0.9944, 0.0005, 0.6412], ["N", 0.3246, 0.5871, 0.8475], ["O", 0.5616, 0.776, 0.7626], ["B", 0.0444, 0.2837, 0.9482], ["N", 0.9686, 0.2142, 0.646], ["B", 0.8806, 0.4818, 0.9578], ["B", 0.4235, 0.3251, 0.6247], ["O", 0.8228, 0.0683, 0.7453], ["O", 0.0838, 0.2062, 0.7837], ["B", 0.8643, 0.6061, 0.8418]]}, "definitions": "The barrier for holes is the channel's valence edge less the insulator's, and that for electrons is the insulator's conduction edge less the channel's. By our own rule, the glass's valence edge passes over one filled level for every 20 anions, which in oxides usually puts it 0.2 to 0.7 eV under the highest, and with nitrogen can put it further. Its conduction edge passes over up to as many empty levels that are spread over fewer than ten atoms.", "run_times": ["r²SCAN and HSE06 on the channel's crystal (4 atoms): 11 s on 16 vCPUs (Intel Xeon).", "melt, quench and vibrations of the glass with PET-MAD, 6 runs (136 atoms): 3,403 to 3,578 s each on 4 vCPUs (AMD EPYC).", "r²SCAN relaxation of the glass in the DFT code, 6 runs (136 atoms): 225 to 454 s each on 16 vCPUs (AMD EPYC).", "levels of the glass in the DFT code, once with HSE06 and twice with dielectric-dependent PBE0, 6 runs (136 atoms): 219 to 426 s each on 16 vCPUs (AMD EPYC, Intel Xeon).", "melt and quench of the insulator on the channel with PET-MAD, 10 runs (321 atoms): 818 to 4,338 s each on 16 vCPUs (AMD EPYC, Intel Xeon).", "r²SCAN relaxation of the stack in the DFT code, 10 runs (411 atoms): 404 to 1,639 s each on 16 vCPUs (AMD EPYC, Intel Xeon)."]}